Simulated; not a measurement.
{"formula": "C5H9LiO2", "space_group": "P2_1/c", "property": "effective masses", "method": {"name": "r²SCAN+rVV10 without spin–orbit coupling or phonons, as the bare bands' conductivity masses, averaged over each edge's carriers at 300 K", "program": "The DFT code and BoltzTraP2 26.3.1"}, "notes": ["The layers lie in the bc plane.", "A carrier's mass is the harmonic mean over directions.", "The distance to the next band is the least at one k-point, among the states within 0.1 eV of the edge.", "A density-of-states mass gives the effective density of states at 300 K, and can lie under the conductivity mass where a band isn't parabolic.", "Values are capped at 50 mₑ. A heavier mass is only rough, and the interpolation's noise can make it far too light.", "Coordinates of k are in the reciprocal axes of the conventional cell.", "The remaining notes are on the crystal's structure and ground state.", "The gap in r²SCAN+rVV10 is typically 20 to 30% too narrow, by our tests."], "caution": "Some of these results are doubtful; see the notes after them.", "structure": {"cell": {"a": 14.183, "b": 4.891, "c": 8.311, "beta": 96.84}, "sites": [["Li", "4e", 0.0036, 0.0998, 0.1459], ["H", "4e", 0.1488, 0.155, 0.4063], ["H", "4e", 0.214, 0.196, 0.5954], ["H", "4e", 0.2235, 0.7015, 0.3696], ["H", "4e", 0.2825, 0.7142, 0.566], ["H", "4e", 0.3143, 0.1056, 0.291], ["H", "4e", 0.3686, 0.1415, 0.4902], ["H", "4e", 0.3898, 0.6336, 0.2803], ["H", "4e", 0.4481, 0.6898, 0.4769], ["H", "4e", 0.4754, 0.6034, 0.8144], ["C", "4e", 0.1027, 0.5948, 0.0889], ["C", "4e", 0.182, 0.0401, 0.5118], ["C", "4e", 0.2563, 0.6573, 0.9621], ["C", "4e", 0.3397, 0.5106, 0.9006], ["C", "4e", 0.4178, 0.7077, 0.8657], ["O", "4e", 0.0585, 0.047, 0.6833], ["O", "4e", 0.083, 0.6587, 0.5561]], "relaxed_in": "r²SCAN+rVV10", "starting_structure": "a measured one from the Crystallography Open Database"}, "values": {"electron_mass_mₑ": 4.3, "electron_masses_by_direction_mₑ": {"along b": 2.3, "along c": 3.8, "normal to the bc plane": "over 50"}, "electron_mass_within_layers_mₑ": 2.9, "electron_density_of_states_mass_mₑ": 4.1, "effective_density_of_conduction_states_at_300_K_per_cm3": 2.1e+20, "conduction_bottom_at": "zone-boundary point k = (0.5, 0, 0)", "distance_to_the_next_conduction_band_eV": 0.07, "hole_mass_mₑ": 33, "hole_masses_by_direction_mₑ": {"along b": 18, "along c": 29, "normal to the bc plane": "over 50"}, "hole_mass_within_layers_mₑ": 22, "hole_density_of_states_mass_mₑ": 14, "effective_density_of_valence_states_at_300_K_per_cm3": 1.3e+21, "valence_top_at": "zone-boundary point k = (0.5, 0, 0)", "distance_to_the_next_valence_band_eV": 0.0}, "ground_state": {"method": "r²SCAN+rVV10", "program": "dft", "energy_above_hull_meV_per_atom": 51, "magnetic_order": "none"}, "notes_on_the_results": {"notes": ["Electrons, whose edge lies at the zone-boundary point k = (0.5, 0, 0): 2.31 mₑ along b, 3.82 along c and 930 normal to the bc plane, with a harmonic mean of 4.31. Within the layers the mass runs from 2.31 mₑ along b to 3.82 along c, with a harmonic mean of 2.88. Their density-of-states mass, with all bands and valleys, is 4.11 mₑ. At the edge's own wavevector, the next band lies 0.20 eV higher. Among the states within 0.1 eV of the edge, that vertical distance falls to about 0.07 eV.", "Holes, whose edge lies at the zone-boundary point k = (0.5, 0, 0): 18.4 mₑ along b, 28.8 along c and 730 normal to the bc plane, with a harmonic mean of 33.2. Within the layers the mass runs from 18.4 mₑ along b to 28.8 along c, with a harmonic mean of 22.4. Their density-of-states mass, with all bands and valleys, is 13.9 mₑ. At the edge's own wavevector, the next band lies 0.07 eV lower. Among the states within 0.1 eV of the edge, that vertical distance falls to zero.", "A check of the slopes at some points suggests that the interpolation makes the holes about 9% too light."], "on_the_method": {"known_error": "We have no test on bands as narrow as its electrons' and holes', whose masses depend strongly on the functional, and whose real carriers often hop as small polarons."}}, "run_times": {"this_property": ["r²SCAN+rVV10 single point with band energies, 5 runs (68 atoms, 18 k-points): from 11 s (bands at 33 k-points) to 56 s (bands at 320 k-points) on 16 vCPUs (AMD EPYC), summing to 2.7 min.", "BoltzTraP2, band interpolation and Boltzmann transport (68 atoms, 11 bands, 203 irreducible k-points): 4 s on 4 vCPUs (AMD EPYC).", "Together these used 43 vCPU-minutes."]}}